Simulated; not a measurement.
{"material": "amorphous Hf₀.₇In₀.₃O₁.₈₅ on 4H-SiC", "family": "amorphous insulators on GaN and silicon carbide", "design": {"channel": "4H-SiC", "host": "Hf", "guest": "In", "share": 0.3, "nitrogen": 0}, "what": "one cell of amorphous Hf₀.₇In₀.₃O₁.₈₅", "formula": "Hf28In12O74", "method": "Quenched from the melt with the learned potential PET-MAD, which also gave the vibrations, and relaxed with its cell in r²SCAN (our DFT code). The gap with vibrations is from one snapshot, so its difference from the gap at rest is noisy. A gap is at Γ. It passes over one filled level for every 20 anions, and up to as many empty ones that are spread over fewer than ten atoms. The optical permittivity is from r²SCAN in VASP.", "check_against_measurements": {"summary": "Barriers for holes were compared with 18 photoemission values from three groups, mostly of simple oxides on GaN. A change of insulator within one group's values was 0.63 eV off, against 1.03 eV for predicting no change, but among the metal oxides alone it was hardly better than predicting no change. Barriers for electrons failed the same check (1.6 eV off, no better than no change), and oxynitrides, the interface's own dipole and the other properties are unchecked.", "properties": {"barrier for holes": {"bar": "missed, with an error in a change of 0.63 eV, where 0.5 was allowed and predicting no change gives 1.03", "least_change_taken_as_resolved": "0.65 eV"}}, "failed": {"barrier for electrons": "an error in a change of 1.63 eV, against a bar of 0.50 and 1.60 for predicting no change"}}, "known_limit": "Against 12 measured cases on GaN and SiC, ten of this method's conduction edges were within about 0.8 eV, as often high as low. MgO's was about 3 eV too low, and that of an oxide of Al and Ti 1.5 eV too high. So a change in the barrier for electrons between insulators was no better than predicting none.", "caveats": ["By our own rule, a cell is partly crystallised if its cations' strongest Bragg peak is over half a perfect crystal's. Glassy ones have 0.15 to 0.4 of it, and some lie between.", "The hybrid's gaps of these glasses can miss those of real films by about 2 eV either way. Silica's is 9.9 eV against a measured 8.9 (Afanas'ev and Stesmans, 2000), and MgO's barriers on GaN are 2.3 eV for holes and 0.1 for electrons, against a measured 1.2 and 2.8 (Supardan and colleagues, 2019)."], "quench_ps": 13.8, "partly_crystallised": false, "density_g_cm3": 8.558, "optical_permittivity_zz": 4.209, "gap_ev": {"r2scan": 3.57, "hse06": 4.568, "dielectric_dependent_pbe0": 5.194, "dielectric_dependent_pbe0_with_vibrations": 4.913}, "cations": {"Hf": {"anions_around": 6.536, "median_bond_angstrom": 2.114}, "In": {"anions_around": 5.917, "median_bond_angstrom": 2.186}}, "largest_force_left_ev_angstrom": 0.02, "structure_from_learned_potential": {"lattice_angstrom": [[11.354, 0.0, 0.0], [0.0, 11.354, 0.0], [0.0, 0.0, 11.354]], "sites_fractional": [["O", 0.4117, 0.0435, 0.7273], ["O", 0.0777, 0.2736, 0.0305], ["O", 0.4587, 0.5507, 0.581], ["O", 0.6449, 0.733, 0.4533], ["Hf", 0.7884, 0.7585, 0.8603], ["Hf", 0.9699, 0.5165, 0.3148], ["Hf", 0.4874, 0.2075, 0.7593], ["Hf", 0.6868, 0.4941, 0.2769], ["O", 0.4957, 0.8622, 0.8972], ["O", 0.951, 0.8479, 0.8122], ["O", 0.0693, 0.6753, 0.6926], ["Hf", 0.5919, 0.9289, 0.1811], ["O", 0.9929, 0.6502, 0.1908], ["O", 0.774, 0.8465, 0.2457], ["O", 0.0623, 0.0316, 0.2763], ["In", 0.8867, 0.9948, 0.1964], ["Hf", 0.2849, 0.5361, 0.507], ["O", 0.2407, 0.5318, 0.6828], ["O", 0.1758, 0.8117, 0.9035], ["Hf", 0.071, 0.2129, 0.2083], ["O", 0.3157, 0.8537, 0.3468], ["Hf", 0.5006, 0.3365, 0.0328], ["O", 0.026, 0.3903, 0.7321], ["Hf", 0.254, 0.8811, 0.5117], ["O", 0.9773, 0.9008, 0.0624], ["O", 0.4201, 0.9567, 0.1425], ["Hf", 0.3576, 0.7292, 0.223], ["O", 0.1943, 0.8921, 0.6884], ["O", 0.5583, 0.7424, 0.684], ["O", 0.9142, 0.4766, 0.4844], ["O", 0.176, 0.3782, 0.539], ["O", 0.7319, 0.9085, 0.7858], ["O", 0.2907, 0.7152, 0.5728], ["Hf", 0.6967, 0.3315, 0.5401], ["O", 0.667, 0.4888, 0.4533], ["O", 0.2192, 0.0458, 0.4431], ["O", 0.888, 0.442, 0.9138], ["O", 0.3184, 0.3686, 0.0967], ["O", 0.544, 0.3721, 0.8284], ["Hf", 0.7452, 0.8858, 0.4328], ["In", 0.7343, 0.2329, 0.1756], ["In", 0.5286, 0.0572, 0.5001], ["O", 0.8458, 0.664, 0.7159], ["In", 0.2271, 0.0744, 0.7271], ["O", 0.9237, 0.9925, 0.6163], ["O", 0.6787, 0.33, 0.0228], ["O", 0.6219, 0.0949, 0.7765], ["O", 0.9428, 0.0823, 0.8474], ["In", 0.9898, 0.3228, 0.5566], ["O", 0.8309, 0.223, 0.5806], ["In", 0.2447, 0.9884, 0.2406], ["Hf", 0.798, 0.0797, 0.7219], ["In", 0.7786, 0.6051, 0.547], ["O", 0.8595, 0.7703, 0.5118], ["O", 0.9057, 0.1748, 0.1618], ["O", 0.6783, 0.9849, 0.5759], ["O", 0.7953, 0.2474, 0.8087], ["Hf", 0.5513, 0.9169, 0.7424], ["Hf", 0.2085, 0.3645, 0.7246], ["O", 0.2533, 0.586, 0.1552], ["In", 0.0945, 0.7167, 0.0551], ["Hf", 0.4827, 0.2898, 0.3131], ["O", 0.9075, 0.6838, 0.9746], ["Hf", 0.8233, 0.7055, 0.1456], ["O", 0.7097, 0.4527, 0.6781], ["O", 0.3846, 0.7109, 0.0385], ["O", 0.0765, 0.8696, 0.489], ["In", 0.972, 0.2692, 0.881], ["O", 0.8616, 0.0121, 0.3858], ["O", 0.2098, 0.1228, 0.1246], ["O", 0.594, 0.9631, 0.3506], ["Hf", 0.2437, 0.2227, 0.9816], ["Hf", 0.0209, 0.0481, 0.4616], ["O", 0.5293, 0.4339, 0.2176], ["O", 0.0682, 0.3983, 0.2249], ["Hf", 0.4874, 0.7182, 0.5175], ["O", 0.2877, 0.3924, 0.8802], ["O", 0.1451, 0.5904, 0.9173], ["O", 0.6503, 0.2742, 0.3634], ["O", 0.4215, 0.204, 0.933], ["Hf", 0.31, 0.5393, 0.9832], ["Hf", 0.23, 0.7066, 0.7542], ["In", 0.9837, 0.5635, 0.818], ["Hf", 0.5628, 0.6792, 0.0209], ["Hf", 0.2455, 0.225, 0.4708], ["Hf", 0.2382, 0.4371, 0.2561], ["O", 0.6619, 0.6138, 0.8738], ["O", 0.8252, 0.3966, 0.2481], ["O", 0.5358, 0.7524, 0.1928], ["O", 0.7043, 0.7994, 0.0237], ["Hf", 0.7274, 0.3993, 0.8586], ["O", 0.6919, 0.5907, 0.1209], ["O", 0.816, 0.618, 0.3104], ["Hf", 0.9757, 0.8175, 0.6339], ["O", 0.5166, 0.2114, 0.1641], ["O", 0.1506, 0.5464, 0.3779], ["O", 0.2355, 0.2575, 0.2958], ["O", 0.3554, 0.402, 0.399], ["O", 0.1128, 0.1553, 0.5982], ["Hf", 0.0462, 0.9518, 0.9134], ["O", 0.2179, 0.8299, 0.1402], ["O", 0.3884, 0.6378, 0.3761], ["O", 0.4881, 0.5137, 0.004], ["O", 0.2203, 0.0334, 0.9154], ["In", 0.5261, 0.5597, 0.7505], ["O", 0.3738, 0.6307, 0.8323], ["O", 0.567, 0.2347, 0.5951], ["In", 0.3342, 0.8931, 0.985], ["O", 0.331, 0.248, 0.6569], ["O", 0.037, 0.2225, 0.4022], ["O", 0.4125, 0.1642, 0.4216], ["O", 0.1541, 0.2191, 0.8235], ["O", 0.4403, 0.8972, 0.5556], ["O", 0.7093, 0.0523, 0.1379]]}, "structure_after_r2scan": {"lattice_angstrom": [[11.324, 0.004, -0.11], [0.004, 11.434, -0.037], [-0.11, -0.037, 11.329]], "sites_fractional": [["O", 0.4037, 0.0414, 0.7373], ["O", 0.0786, 0.2748, 0.0312], ["O", 0.462, 0.5534, 0.578], ["O", 0.647, 0.7332, 0.4545], ["Hf", 0.7864, 0.7558, 0.8569], ["Hf", 0.9735, 0.521, 0.3137], ["Hf", 0.484, 0.2042, 0.7623], ["Hf", 0.6879, 0.5042, 0.2754], ["O", 0.4946, 0.8593, 0.9003], ["O", 0.9499, 0.8459, 0.8096], ["O", 0.0678, 0.6742, 0.6888], ["Hf", 0.5903, 0.9298, 0.1802], ["O", 0.9944, 0.6496, 0.1878], ["O", 0.7715, 0.8482, 0.2456], ["O", 0.0605, 0.0328, 0.2755], ["In", 0.8834, 0.9975, 0.1954], ["Hf", 0.2877, 0.5371, 0.505], ["O", 0.2424, 0.5314, 0.68], ["O", 0.1741, 0.8095, 0.9019], ["Hf", 0.0695, 0.2139, 0.2082], ["O", 0.3158, 0.8522, 0.3483], ["Hf", 0.5017, 0.3377, 0.0326], ["O", 0.0277, 0.389, 0.7297], ["Hf", 0.2561, 0.8832, 0.5116], ["O", 0.97, 0.8982, 0.0637], ["O", 0.4165, 0.9563, 0.1431], ["Hf", 0.3569, 0.7293, 0.2226], ["O", 0.1886, 0.8889, 0.6868], ["O", 0.5582, 0.7447, 0.686], ["O", 0.9236, 0.4865, 0.4841], ["O", 0.1784, 0.3776, 0.5359], ["O", 0.7306, 0.9073, 0.7854], ["O", 0.2927, 0.7174, 0.572], ["Hf", 0.694, 0.3291, 0.5432], ["O", 0.6743, 0.4857, 0.4533], ["O", 0.2211, 0.0462, 0.4421], ["O", 0.8899, 0.4396, 0.9105], ["O", 0.3197, 0.3676, 0.0989], ["O", 0.5426, 0.3662, 0.8355], ["Hf", 0.7476, 0.8872, 0.4324], ["In", 0.7318, 0.2347, 0.182], ["In", 0.5347, 0.0612, 0.4974], ["O", 0.8399, 0.6559, 0.7163], ["In", 0.2202, 0.0708, 0.7314], ["O", 0.9273, 0.9952, 0.6171], ["O", 0.68, 0.3285, 0.0256], ["O", 0.6182, 0.0897, 0.7772], ["O", 0.9455, 0.0799, 0.8477], ["In", 0.9899, 0.3273, 0.5516], ["O", 0.833, 0.2282, 0.5807], ["In", 0.2413, 0.9862, 0.2409], ["Hf", 0.796, 0.0749, 0.7222], ["In", 0.7837, 0.6079, 0.5418], ["O", 0.863, 0.7745, 0.5143], ["O", 0.9032, 0.1769, 0.1611], ["O", 0.686, 0.9894, 0.5735], ["O", 0.7939, 0.2412, 0.8104], ["Hf", 0.5466, 0.9173, 0.7461], ["Hf", 0.2106, 0.3647, 0.7239], ["O", 0.252, 0.5849, 0.1531], ["In", 0.0952, 0.7117, 0.0519], ["Hf", 0.4817, 0.2892, 0.3113], ["O", 0.9079, 0.6835, 0.9716], ["Hf", 0.8251, 0.7104, 0.1431], ["O", 0.7002, 0.4462, 0.6844], ["O", 0.38, 0.7114, 0.0372], ["O", 0.0782, 0.8738, 0.4843], ["In", 0.974, 0.2677, 0.8781], ["O", 0.8606, 0.0141, 0.3847], ["O", 0.2093, 0.1232, 0.1277], ["O", 0.5922, 0.9603, 0.3508], ["Hf", 0.2444, 0.2203, 0.9851], ["Hf", 0.0209, 0.0505, 0.4614], ["O", 0.5367, 0.4295, 0.2173], ["O", 0.0657, 0.3979, 0.2268], ["Hf", 0.4892, 0.7217, 0.5185], ["O", 0.2909, 0.3925, 0.8804], ["O", 0.1462, 0.5896, 0.9105], ["O", 0.6454, 0.2608, 0.3724], ["O", 0.4189, 0.2023, 0.9355], ["Hf", 0.3111, 0.539, 0.9816], ["Hf", 0.2301, 0.7029, 0.753], ["In", 0.9809, 0.5605, 0.8116], ["Hf", 0.5599, 0.6822, 0.0168], ["Hf", 0.2477, 0.2232, 0.4726], ["Hf", 0.2374, 0.4364, 0.254], ["O", 0.6592, 0.6145, 0.8749], ["O", 0.8195, 0.3991, 0.2515], ["O", 0.5346, 0.7543, 0.1908], ["O", 0.7044, 0.8001, 0.0206], ["Hf", 0.7279, 0.3922, 0.8615], ["O", 0.6933, 0.5969, 0.1193], ["O", 0.8203, 0.6241, 0.3107], ["Hf", 0.9852, 0.8234, 0.6321], ["O", 0.5165, 0.2111, 0.1629], ["O", 0.1536, 0.5497, 0.3751], ["O", 0.2341, 0.2601, 0.2982], ["O", 0.3591, 0.407, 0.3945], ["O", 0.1162, 0.1547, 0.5978], ["Hf", 0.0414, 0.9477, 0.9171], ["O", 0.2145, 0.8283, 0.1406], ["O", 0.3921, 0.64, 0.3751], ["O", 0.488, 0.5152, 0.0089], ["O", 0.2131, 0.0317, 0.9191], ["In", 0.53, 0.5569, 0.7482], ["O", 0.3774, 0.6294, 0.8316], ["O", 0.5678, 0.231, 0.6015], ["In", 0.331, 0.8921, 0.9847], ["O", 0.3333, 0.2499, 0.6566], ["O", 0.0352, 0.2225, 0.4016], ["O", 0.4132, 0.1666, 0.4222], ["O", 0.1567, 0.2207, 0.8236], ["O", 0.4437, 0.9026, 0.5589], ["O", 0.7061, 0.054, 0.1415]]}, "run_times": ["r²SCAN and HSE06 on the channel's crystal in our DFT code (8 atoms): 8 s on 16 vCPUs (Intel Xeon).", "melt, quench and vibrations of the glass with PET-MAD, 6 runs (114 atoms): 968 to 2,428 s each on 4 vCPUs (AMD EPYC, Intel Xeon).", "r²SCAN relaxation of the glass in our DFT code, 6 runs (114 atoms): 215 to 693 s each on 16 vCPUs (AMD EPYC, Intel Xeon).", "levels of the glass in our DFT code, once with HSE06 and twice with dielectric-dependent PBE0, 6 runs (114 atoms): 600 to 2,078 s each on 16 vCPUs (AMD EPYC, Intel Xeon).", "melt and quench of the insulator on the channel with PET-MAD, 10 runs (277 atoms): 1,181 to 1,720 s each on 16 vCPUs (AMD EPYC).", "r²SCAN relaxation of the stack in our DFT code, 10 runs (373 atoms): 213 to 654 s each on 16 vCPUs (AMD EPYC, Intel Xeon)."]}